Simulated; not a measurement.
{"formula": "SrCu2Si", "space_group": "R-3m", "property": "relaxed structure and formation energy", "method": {"name": "r²SCAN", "program": "dft", "known_error": "On alloys and other crystals with few anions or none in our tests, it missed measured formation enthalpies by 0.05 eV per atom and volumes by 1.5% on average. Its competing phases and elements may have used one too. Put on one zero, their energies agreed within 0.13 meV per atom in nine of ten, but about one magnetic run in fifty ended in another state."}, "notes": ["A learned potential took the relaxation's first steps, and DFT finished it. No distortion of lower symmetry was looked for, except any that an order of spins or orbitals brings, so the crystal may be unstable against one.", "The hull is built from a list of measured and predicted phases of these elements, in the same method. Most of those were relaxed by a learned potential and then loosely by DFT, which in a few left the potential's cell as it was.", "In our tests the cohesive energies of 22 transition metals missed by 0.4 eV per atom on average, and a compound carries its elements' errors in proportion.", "The states at the Fermi level are averaged over about 0.1 eV.", "The formation energy is relative to fcc Sr (ferromagnetic in r²SCAN, unlike the real metal; the moments lower it by about 8 meV per atom), fcc Cu and diamond Si."], "values": {"formation_energy_eV_per_atom": -0.317, "energy_above_hull_meV_per_atom": 6, "cohesive_energy_eV_per_atom": 3.88, "band_gap_eV": 0.0, "states_at_fermi_level_per_eV_per_atom": 0.3, "unenhanced_sommerfeld_coefficient_mJ_per_K2_per_mol_of_atoms": 0.71, "density_g_per_cm3": 5.16, "volume_Å3_per_atom": 19.54, "magnetic_order": "none", "dimensions_of_bonding": 3, "is_polar": false, "nearest_neighbours_Å": {"Cu–Si": 2.41, "Sr–Cu": 3.0}, "neighbours": {"Sr": "8 Cu (2 at 3.00 and 6 at 3.30 Å) and 6 Si at 3.56 Å", "Cu": "3 Si at 2.41 Å, 3 Cu at 2.49 Å and 4 Sr (1 at 3.00 and 3 at 3.30 Å)", "Si": "6 Cu at 2.41 Å and 6 Sr at 3.56 Å [distorted icosahedron]"}, "lowest_mixture_of_other_formulas": [{"formula": "Sr2Cu3Si2", "space_group": "R-3m", "share_of_atoms": 0.875, "formation_energy_eV_per_atom": -0.369, "structure_is_from": "our own calculations"}, {"formula": "Cu", "share_of_atoms": 0.125}], "energy_above_that_mixture_meV_per_atom": 6}, "structure": {"cell": {"a": 4.131, "c": 15.863}, "sites": [["Sr", "3a", 0, 0, 0], ["Cu", "6c", 0, 0, 0.1894], ["Si", "3b", 0, 0, 0.5]], "relaxed_in": "r²SCAN", "before_relaxation": {"source": "a calculated one from the Alexandria database", "space_group": "R-3m", "cell": {"a": 4.167, "c": 15.952}, "sites": [["Sr", "3a", 0, 0, 0], ["Cu", "6c", 0, 0, 0.1909], ["Si", "3b", 0, 0, 0.5]]}}, "notes_on_the_results": {"notes": ["Another structure of this formula, one from Alexandria in space group P6_3/mmc, lies 2 meV per atom below the crystal, which counts as a tie, and has nearly the same volume.", "No lower state came from starting with parallel spins."]}, "run_times": {"relaxation_and_ground_state": ["The learned potential PET-MAD, first guess at the structure, which DFT may not use (4 atoms): 9 s on 4 vCPUs (Intel Xeon).", "r²SCAN single point, 4 runs (4 atoms): from 7 s (500 k-points, light settings) to 9 s (500 k-points, spin-polarised, light settings) on 4 vCPUs (AMD EPYC), summing to 32 s.", "r²SCAN relaxation (4 atoms, 675 k-points, 5 steps): 13 s on 4 vCPUs (AMD EPYC).", "r²SCAN relaxation (4 atoms, 2,560 k-points, 5 steps): 13 s on 16 vCPUs (AMD EPYC).", "r²SCAN single point with band energies (4 atoms, 675 k-points, bands at 264 k-points): 12 s on 4 vCPUs (AMD EPYC).", "Together these used 7.9 vCPU-minutes."]}}